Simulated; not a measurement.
{"formula": "RbAgZrTe3", "space_group": "P2_1/m", "property": "effective masses", "method": {"name": "r²SCAN+rVV10 without spin–orbit coupling or phonons, as the bare bands' conductivity masses, averaged over each edge's carriers at 300 K", "program": "The DFT code and BoltzTraP2 26.3.1", "known_error": "In our tests against HSE06 with spin–orbit coupling, r²SCAN's mean masses were 8% off for the electrons of 12 semiconductors and 13% off for the holes of nine, which were mostly too light."}, "notes": ["A carrier's mass is the harmonic mean over directions.", "The distance to the next band is the least at one k-point, among the states within 0.1 eV of the edge.", "Spin–orbit coupling on its heavy atoms can change the masses markedly.", "Coordinates of k are in the reciprocal axes of the conventional cell.", "The remaining notes are on the crystal's structure and ground state.", "The ground state's two gaps alone don't show whether spin–orbit coupling has inverted the bands.", "r²SCAN+rVV10 puts Cu's and Ag's filled d levels too high, so such a compound's gap is typically 0.6 to 1.1 eV too narrow, and can close.", "With spin–orbit coupling a gap in r²SCAN+rVV10 is usually too narrow, unless the bands are inverted, so it needn't be nearer the real one than the gap without."], "values": {"electron_mass_mₑ": 0.66, "electron_masses_by_direction_mₑ": {"along b": 0.3, "at 4° from a": 1.0, "at 4° from the normal to the ab plane": 4.2}, "electron_density_of_states_mass_mₑ": 0.97, "effective_density_of_conduction_states_at_300_K_per_cm3": 2.4e+19, "conduction_bottom_at": "zone-boundary point k = (0, 0, 0.5)", "distance_to_the_next_conduction_band_eV": 0.1, "hole_mass_mₑ": 0.45, "hole_masses_by_direction_mₑ": {"along b": 0.19, "along [101]": 0.89, "at 13° from [10−1]": 4.9}, "hole_density_of_states_mass_mₑ": 0.81, "effective_density_of_valence_states_at_300_K_per_cm3": 1.8e+19, "valence_top_at": "Γ", "distance_to_the_next_valence_band_eV": 0.22}, "structure": {"cell": {"a": 8.987, "b": 4.237, "c": 10.872, "beta": 111.55}, "sites": [["Rb", "2e", 0.2422, 0.25, 0.2121], ["Ag", "2e", 0.4255, 0.25, 0.8992], ["Zr", "2e", 0.8025, 0.25, 0.3338], ["Te", "2e", 0.4074, 0.25, 0.6381], ["Te", "2e", 0.7638, 0.25, 0.0625], ["Te", "2e", 0.9539, 0.25, 0.6279]], "relaxed_in": "r²SCAN+rVV10", "starting_structure": "a calculated one, made by putting other elements into a structure from the Materials Project or the Crystallography Open Database and relaxing it with the learned potential PET-OMat"}, "ground_state": {"method": "r²SCAN+rVV10", "program": "dft", "energy_above_hull_meV_per_atom": 0, "magnetic_order": "none"}, "run_times": {"this_property": ["r²SCAN+rVV10 single point with band energies, 6 runs (12 atoms, 60 k-points): from 14 s to 62 s (both of those: bands at 320 k-points) on 16 vCPUs, summing to 2.8 min.", "BoltzTraP2, band interpolation and Boltzmann transport (12 atoms, 4 bands, 646 irreducible k-points): 21 s on 4 vCPUs (AMD EPYC).", "Together these used 46 vCPU-minutes."]}}